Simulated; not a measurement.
{"formula": "Li2Se", "space_group": "Fm-3m", "property": "relaxed structure and ground state", "method": {"name": "revPBE+D3", "program": "dft", "in_general": "The crystal is relaxed with density functional theory in a plane-wave PAW code, using revPBE+D3, with spin. That is revPBE, a GGA functional, with the D3(BJ) correction for dispersion forces. DFT starts from a learned potential's guess (PET-MAD or PET-OMat) where that lies near the starting structure, and from the starting structure too where the guess goes far. A few collinear magnetic orders are tried wherever a moment survives, and the relaxation keeps the starting symmetry unless such an order lowers it. All this is at 0 K, for perfectly ordered crystals, without zero-point energy, spin–orbit coupling or a Hubbard U."}, "values": {"volume_Å3_per_atom": 16.1, "density_g_per_cm3": 3.19, "formation_energy_eV_per_atom": -1.34, "band_gap_eV": 2.97, "least_direct_gap_eV": 4.01, "magnetic_order": "none"}, "structure": {"cell": {"a": 5.781}, "sites": [["Li", "8c", 0.25, 0.25, 0.25], ["Se", "4a", 0, 0, 0]], "relaxed_in": "revPBE+D3", "starting_structure": "a measured one from the Crystallography Open Database", "before_relaxation": {"space_group": "Fm-3m", "cell": {"a": 6.005}, "sites": [["Li", "8c", 0.25, 0.25, 0.25], ["Se", "4a", 0, 0, 0]]}}, "measured": ["Measured at an unlisted temperature: a = 6.005 Å (Zintl et al., Zeitschrift für Elektrochemie und angewandte physikalische Chemie 40, 588, 1934; COD 1011373). Cells that old were often given in kX units, and so may be 0.2% too short. The relaxed volume is 10.8% smaller."], "notes_on_the_results": {"notes": ["Relaxed Li₂Se: space group Fm-3m, 3 atoms in the primitive cell, 16.10 Å³ per atom, 3.19 g/cm³", "Neighbours: Li has 4 Se at 2.50 Å [LiSe₄ tetrahedron]. Se has 8 Li at 2.50 Å [SeLi₈ cube]. The shortest Li–Li distance is 2.89 Å.", "Formation energy: −1.340 eV per atom, from bcc Li (space group Im-3m) and trigonal Se (space group P3_121).", "Magnetism: no moments survive from a start with parallel spins.", "Band gap (revPBE+D3): 2.97 eV, indirect, from Γ to X. The least direct gap is 4.01 eV, at Γ."]}, "run_times": {"this_calculation": ["revPBE+D3 single point, 2 runs (3 atoms): 4 s (6×6×6 k-mesh, spin-polarised) and 5 s (9×9×9 k-mesh) on 4 vCPUs (Intel Xeon).", "revPBE+D3 relaxation (3 atoms, 6×6×6 k-mesh, 5 steps): 5 s on 4 vCPUs (Intel Xeon).", "revPBE+D3 single point with band energies, 2 runs (3 atoms, 6×6×6 k-mesh): 4 s (bands at 46 k-points) and 4 s (bands at 6 k-points) on 4 vCPUs (Intel Xeon).", "s-dftd3, D3 dispersion energies at several volumes (3 atoms): 2 s on 4 vCPUs (AMD EPYC).", "Together these used 96 vCPU-seconds."]}}